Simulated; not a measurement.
{"formula": "La3NbO7", "space_group": "Pnma", "property": "surface energy and band edges", "of": {"face": "(1 0 0)", "termination": "half a plane of O, with LaNb at 0.36 Å, half a plane of O at 0.57 Å, La4O6 at 2.25 Å and 4 O at 3.91 Å beneath it as cut"}, "method": {"name": "r²SCAN on a slab, with HSE06 for the band edges that are marked so", "program": "dft", "known_error": "In our tests on ten faces, ionisation energies were on average 0.4 eV off in HSE06 and 0.8 in r²SCAN, and up to 1.1 and 1.7 too low (MgO), and seven faces' affinities 0.3 and 0.4 eV off on average, and up to 0.9 and 1.2; the surface energy is untested."}, "notes": ["The cut isn't flat, but goes round some atoms.", "The cut breaks 14.0 La–O (2.46 to 2.52 Å) and 2.3 Nb–O (2.09 Å) bonds per nm², for the two new faces together.", "The slab is bare and stoichiometric. A learned potential (PET-OMat) chose its cut and starting positions, from which r²SCAN relaxed it, with its middle held. A reconstruction may have been missed.", "The remaining notes are on the crystal's structure and ground state.", "In a wide-gap oxide of Ti, V, Nb, Ta, Mo or W, the gap in r²SCAN is typically 0 to 15% below the measured edge of absorption, by our tests."], "values": {"surface_energy_J_per_m2": 1.07, "ionisation_energy_eV": 5.63, "electron_affinity_eV": 2.17, "ionisation_energy_hse06_eV": 6.26, "electron_affinity_hse06_eV": 1.78, "gap_at_face_eV": 3.46, "tensile_surface_stress_averaged_over_directions_N_per_m": 0.7, "outer_atoms_move_out_from_slab_middle_A": {"O": -0.12}}, "structure": {"cell": {"a": 7.763, "b": 11.172, "c": 7.681}, "sites": [["La", "4c", 0.0077, 0.25, 0.2191], ["La", "8d", 0.2491, 0.524, 0.0488], ["Nb", "4c", 0.506, 0.25, 0.752], ["O", "4c", 0.246, 0.25, 0.6804], ["O", "8d", 0.0332, 0.1291, 0.9472], ["O", "8d", 0.0399, 0.6189, 0.4108], ["O", "8d", 0.2534, 0.1187, 0.2745]], "relaxed_in": "r²SCAN", "starting_structure": "a measured one from the Crystallography Open Database", "slab": {"atoms": 132, "thickness_A": 23.3, "surface_cell": {"a": 7.68, "b": 11.17, "gamma": 90.0}}}, "ground_state": {"method": "r²SCAN", "program": "dft", "energy_above_hull_meV_per_atom": 0, "magnetic_order": "none"}, "run_times": {"this_property": ["The learned potential PET-OMat, first guess at the structure, which DFT may not use (44 atoms): 11 s on 4 vCPUs (AMD EPYC).", "The learned potential PET-OMat, screening and relaxations of candidate slabs, 4 runs: from 2.0 min (at most 128 atoms, 1 face) to 13 min (at most 200 atoms, 7 faces) on 16 vCPUs (AMD EPYC), summing to 24 min.", "r²SCAN relaxation in a fixed cell, 6 runs (cell with vacuum): from 25 s (44 atoms, 9 k-points, 8 steps) to 3.9 min (132 atoms, 6 k-points, 10 steps) on 16 vCPUs (AMD EPYC), summing to 11 min.", "r²SCAN single point, 9 runs: from 12 s (44 atoms, 3×3×3 k-mesh) to 1.7 min (132 atoms, 6 k-points, cell with vacuum) on 16 vCPUs (AMD EPYC), summing to 6.7 min.", "r²SCAN single point, 3 runs (44 atoms): from 36 s (4 k-points, cell with vacuum) to 46 s (24 k-points) on 4 vCPUs (AMD EPYC), summing to 2.0 min.", "r²SCAN single point with band energies, 3 runs (cell with vacuum): from 70 s (88 atoms, 9 k-points, bands at 16 k-points) to 3.1 min (132 atoms, 6 k-points, bands at 17 k-points) on 16 vCPUs (AMD EPYC), summing to 6.8 min.", "r²SCAN single point with band energies, 2 runs (44 atoms, bands at 1 k-point): 28 s (8 k-points) and 35 s (18 k-points) on 4 vCPUs (AMD EPYC).", "HSE06 single point with band energies (44 atoms, 8 k-points, bands at 1 k-point): 44 s on 16 vCPUs (AMD EPYC).", "HSE06 single point, 2 runs (88 atoms, cell with vacuum): 56 min (2 k-points) and 62 min (4 k-points) on 32 vCPUs (AMD EPYC).", "HSE06 single point (44 atoms, 4 k-points, cell with vacuum): 10 min on 16 vCPUs (AMD EPYC).", "Together these used 79 vCPU-hours.", "These runs were for 3 cuts of its faces together."]}}